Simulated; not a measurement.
{"formula": "Hf2ZrCoIr2Al3", "space_group": "Amm2", "property": "relaxed structure and formation energy", "method": {"name": "r²SCAN", "program": "dft", "known_error": "On magnetic metals in our tests, it missed measured formation enthalpies by 0.08 eV per atom and volumes by 2% on average. Its competing phases and elements may have used any of our builds. Put on one zero, their energies agreed within 0.13 meV per atom in nine of ten, but about one magnetic run in fifty ended in another state."}, "notes": ["A learned potential took the relaxation's first steps, and DFT finished it. No distortion of lower symmetry was looked for, except any that an order of spins or orbitals brings, so the crystal may be unstable against one.", "The values with spin–orbit coupling rest on a further run, with no atom moved and the spins started along c. All the others leave it out.", "The hull is built from a list of measured and predicted phases of these elements, in the same method. Most of those were relaxed by a learned potential and then loosely by DFT, which in a few left the potential's cell as it was.", "In our tests the cohesive energies of 22 transition metals missed by 0.4 eV per atom on average, and a compound carries its elements' errors in proportion.", "The states at the Fermi level are averaged over about 0.1 eV.", "A label such as Al1 counts that element's sites, in the structure's order.", "Our list of phases has no other structure of this formula, so none was compared.", "r²SCAN puts the magnetic metals Cr, Fe and Co too low in energy beside many of their compounds, so one that has been made can seem unstable, most of all where that element is among its competing phases. In our tests, the formation energies of CoSb, Co₂P, Zr₂Co, HfCo₂, FeGe, FeSi and Cr₃Si lay about 0.1 to 0.2 eV per atom above measured ones, but those of Pt's alloys with Cr or Fe (CrPt₃, FePt, FePt₃ and Fe₃Pt) lay about as far below.", "r²SCAN can give a metal moments that are too large, or that the real one lacks, and can choose the wrong order."], "values": {"formation_energy_eV_per_atom": -0.84, "energy_above_hull_meV_per_atom": 37, "cohesive_energy_eV_per_atom": 6.19, "band_gap_eV": 0.0, "states_at_fermi_level_per_eV_per_atom": 0.48, "unenhanced_sommerfeld_coefficient_mJ_per_K2_per_mol_of_atoms": 1.12, "density_g_per_cm3": 10.86, "volume_Å3_per_atom": 16.53, "magnetic_order": "ferromagnetic", "kind_of_order_is_decided_in_this_method": true, "net_moment_μB_per_formula_unit": 0.79, "formation_energy_with_spin_orbit_eV_per_atom": -0.842, "band_gap_with_spin_orbit_eV": 0.0, "states_at_fermi_level_with_spin_orbit_per_eV_per_atom": 0.47, "dimensions_of_bonding": 3, "is_polar": true, "nearest_neighbours_Å": {"Co–Al": 2.46, "Ir–Al": 2.72, "Hf–Ir": 2.75, "Zr–Ir": 2.78}, "neighbours": {"Hf": "4 Ir (2 at 2.75 and 2 at 2.76 Å), 1 Co at 2.86 Å, 6 Al (2 at 2.99, 2 at 3.00 and 2 at 3.02 Å) and 2 Hf at 3.29 Å", "Zr": "4 Ir at 2.78 Å, 1 Co at 2.86 Å, 6 Al at 3.01 Å and 2 Zr at 3.29 Å", "Co": "6 Al (2 at 2.46 and 4 at 2.47 Å), 1 Zr at 2.86 Å and 2 Hf at 2.86 Å", "Ir": "3 Al (1 at 2.72, 1 at 2.74 and 1 at 2.75 Å), 4 Hf (2 at 2.75 and 2 at 2.76 Å), 2 Zr at 2.78 Å and 2 Ir at 3.29 Å", "Al1": "2 Co at 2.46 Å (84° apart), 2 Ir at 2.75 Å, 4 Hf at 3.00 Å and 2 Zr at 3.01 Å", "Al2": "2 Co at 2.47 Å, 2 Ir at 2.72 and 2.74 Å, 4 Hf (2 at 2.99 and 2 at 3.02 Å) and 2 Zr at 3.01 Å"}, "shortest_distances_of_other_pairs_Å": {"Al–Al": 3.19, "Co–Co": 3.29, "Hf–Zr": 3.84}, "lowest_mixture_of_other_formulas": [{"formula": "HfIrAl", "space_group": "Pnma", "share_of_atoms": 0.389, "formation_energy_eV_per_atom": -1.016, "structure_is_from": "OQMD"}, {"formula": "Zr6Ir5Al7", "space_group": "P6_3/mcm", "share_of_atoms": 0.333, "formation_energy_eV_per_atom": -1.01, "structure_is_by_analogy": true}, {"formula": "Co2HfAl", "space_group": "Fm-3m", "share_of_atoms": 0.201, "formation_energy_eV_per_atom": -0.554, "structure_is_from": "the Materials Project"}, {"formula": "Hf4Al3", "space_group": "P6/mmm", "share_of_atoms": 0.056, "formation_energy_eV_per_atom": -0.446, "structure_is_from": "the Materials Project"}, {"formula": "HfCo", "space_group": "Pm-3m", "share_of_atoms": 0.021, "formation_energy_eV_per_atom": -0.412, "structure_is_from": "the Materials Project"}], "energy_above_that_mixture_meV_per_atom": 37}, "structure": {"cell": {"a": 3.285, "b": 12.552, "c": 7.215}, "sites": [["Hf", "4d", 0, 0.1975, 0], ["Zr", "2a", 0, 0, 0.406], ["Co", "2a", 0, 0, 0.8021], ["Ir", "4e", 0.5, 0.1679, 0.3017], ["Al", "2b", 0.5, 0, 0.0566], ["Al", "4e", 0.5, 0.1282, 0.6756]], "relaxed_in": "r²SCAN", "before_relaxation": {"source": "a calculated one from the Open Quantum Materials Database", "space_group": "Amm2", "cell": {"a": 3.462, "b": 12.318, "c": 7.066}, "sites": [["Hf", "4d", 0, 0.2006, 0], ["Zr", "2a", 0, 0, 0.3977], ["Co", "2a", 0, 0, 0.802], ["Ir", "4e", 0.5, 0.1688, 0.2986], ["Al", "2b", 0.5, 0, 0.0471], ["Al", "4e", 0.5, 0.1234, 0.6768]]}}, "notes_on_the_results": {"notes": ["The formation energy is relative to hcp Hf, ω-Zr (lower in r²SCAN than its usual form), ferromagnetic fcc Co (lower in r²SCAN than its usual form), fcc Ir and fcc Al."]}, "run_times": {"relaxation_and_ground_state": ["The learned potential PET-OMat, first guess at the structure, which DFT may not use (9 atoms): 13 s on 4 vCPUs (AMD EPYC).", "r²SCAN single point, 9 runs (9 atoms): from 15 s (210 k-points, light settings) to 34 s (336 k-points, spin-polarised, light settings) on 4 vCPUs, summing to 4.1 min.", "r²SCAN single point, 8 runs (spin-polarised): from 22 s (18 atoms, 112 k-points, light settings) to 50 s (18 atoms, 120 k-points, light settings) on 16 vCPUs (AMD EPYC), summing to 4.7 min.", "r²SCAN relaxation (9 atoms, 256 k-points, spin-polarised, 7 steps): 30 s on 16 vCPUs (AMD EPYC).", "r²SCAN single point (18 atoms, 162 k-points, spin-polarised, light settings): 5.4 min on 16 vCPUs (AMD EPYC).", "r²SCAN single point with band energies (9 atoms, 600 k-points, bands at 256 k-points, spin-polarised): 45 s on 16 vCPUs (AMD EPYC).", "r²SCAN single point with density of states (9 atoms, 144 k-points, 1,152-point k-mesh for the density of states, spin-polarised): 26 s on 16 vCPUs (AMD EPYC).", "r²SCAN+SOC single point with density of states (9 atoms, 144 k-points, 1,152-point k-mesh for the density of states): 77 s on 16 vCPUs (Intel Xeon).", "Together these used 3.8 vCPU-hours."]}}